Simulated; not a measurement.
{"formula": "FeNi2B", "space_group": "Pnma", "property": "magnetocrystalline anisotropy and orbital moments", "method": {"name": "r²SCAN with spin–orbit coupling, in the projected form, by second variation, summed by tetrahedra, without the spins' canting", "program": "dft", "known_error": "On 20 ferromagnetic metals in our tests, given their measured structures and orders, it had the measured easy direction for 16 and the anisotropy constant within a factor of two for 10, but another order can reverse its sign. r²SCAN has no unique form for spins that can tilt. On 60 random magnets with small cells, in the DFT code but with smearing, older PAW data and coarser k-meshes, the spin–orbit part in its multicollinear form, which we trust less, differed from the projected form's by a median of 21%, and had the other sign for 6."}, "notes": ["The anisotropy field is 2K/M, the magnetic hardness is √(K/μ₀M²), and the bound on the energy product is for a coercivity as large as that field.", "The anisotropy is for 0 K, and includes the dipolar energy. We haven't tested the orbital moments against measurements.", "The remaining notes are on the crystal's structure and ground state.", "r²SCAN puts the magnetic metals Cr, Fe and Co too low in energy beside many of their compounds, so one that has been made can seem unstable, most of all where that element is among its competing phases.", "r²SCAN can give a metal moments that are too large, or that the real one lacks, and can choose the wrong order."], "structure": {"cell": {"a": 5.252, "b": 6.623, "c": 4.382}, "sites": [["Fe", "4c", 0.0291, 0.25, 0.1355], ["Ni", "8d", 0.1793, 0.0636, 0.6462], ["B", "4c", 0.3838, 0.25, 0.9155]], "relaxed_in": "r²SCAN", "starting_structure": "a calculated one, made by putting other elements into a structure from the Materials Project or the Crystallography Open Database and relaxing it with the learned potential PET-OMat"}, "values": {"anisotropy_constant_MJ_per_m3": 0.22, "anisotropy_energy_meV_per_magnetic_atom": 0.052, "easy_axis": "b", "hard_axis": "a", "direction_is_clear_of_the_k_point_error": true, "anisotropy_field_T": 0.54, "magnetic_hardness_parameter": 0.52, "bound_on_the_energy_product_kJ_per_m3": 201, "spin_magnetisation_T": 1.01, "orbital_moments_μB": {"spins along b": {"Fe": 0.051, "Ni": 0.019}, "spins along c": {"Fe": 0.057, "Ni": 0.017}}}, "ground_state": {"method": "r²SCAN", "program": "dft", "energy_above_hull_meV_per_atom": 37, "magnetic_order": "ferromagnetic"}, "notes_on_the_results": {"notes": ["Spin–orbit coupling is added to the collinear state by second variation. In r²SCAN the spin moments within atomic spheres are Fe 2.77, Ni 0.33, B −0.07 μB. The magnetic atoms are taken to be those of Fe.", "The easiest direction is b. Spins along c cost 0.052 meV per magnetic atom more, and along a, the hardest, 0.195. The barrier between the first two is K = 0.217 MJ/m³, to within about 0.025 from the k-points and how they are summed.", "In meV per magnetic atom, the energy along c less that along b is made of +0.056 from spin–orbit coupling in second variation with smearing, −0.012 from removing the smearing and +0.007 from the dipolar fields between the atoms (without a sample's shape). Half the change in each element's spin–orbit energy is Fe +0.095, Ni −0.038, B +0.000. That splits what two elements cause together equally between them, and would add up to the first part if second order were exact.", "Orbital moments are means over a site's atoms, projected on orthogonalised (Löwdin) atomic orbitals, in second variation, and positive where parallel to the atom's spin.", "The dipolar part is summed over the spin density of the run without spin–orbit coupling. It leaves out each atom's field on itself, taking an atom to be all the points that lie nearest to it. With touching spheres as the atoms, it would be +0.009 meV per magnetic atom, in place of +0.007.", "In its projected form, r²SCAN sees the spin density only along the direction that is being tested, so a tilt of the spins away from that direction has no exchange field. Symmetry lets the spins cant when they lie along some of these directions. The projected form leaves out the energy of that canting, which can exceed the whole anisotropy, and reverse its sign.", "The finest k-mesh has 2,592 points. The directions' energies are summed on it by tetrahedra, which have no smearing but converge more slowly with the k-mesh. The density, the spin and orbital moments and the elements' shares have a Gaussian smearing of 0.1 eV. The PAW data and the cutoff, of 561 eV, are the defaults of the DFT code."]}, "run_times": {"this_property": ["r²SCAN single point (16 atoms, 324 k-points, spin-polarised): 22 s on 8 vCPUs (Intel Xeon).", "NumPy and SciPy, dipolar sum over the spin density: 4 s on 8 vCPUs (Intel Xeon).", "r²SCAN single point with force-theorem magnetic anisotropy, continued from the converged state (16 atoms, 324 k-points, 2,592-point k-mesh for the non-self-consistent bands, spin-polarised): 6.4 min on 8 vCPUs (Intel Xeon).", "Together these used 55 vCPU-minutes."]}}